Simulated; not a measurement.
{"material": "amorphous SiO₂/largely crystalline HfO₂ with an oxide layer of 50% B and 50% Mg", "family": "dipole layers between amorphous silica and largely crystalline hafnia", "design": {"dopant": "Mg", "codopant": "B", "share": 50}, "added_cations_1e14_per_cm2": {"B": 3.63, "Mg": 3.63}, "method": "Learned potentials made this structure. NEP89 quenched the two films, and PET-MAD relaxed them, and then, with every mass set to 25 u, melted the middle of the stack at 5000 K, held it at 3200 K for 4.5 ps, cooled it to 1400 K in 9 ps and then to 100 K, and relaxed it. r²SCAN at 500 eV (PAW, Γ point, dipole correction) then relaxed it for up to 12 steps, towards 0.12 eV/Å. Atoms tagged 0 stayed where the potentials put them, and those tagged 2 moved as one body. The undoped stacks' and crystalline oxides' values were calculated beforehand in the DFT code, with the same PAW files. A threshold shift is the vacuum step of a blank, which is the same stack with a layer of HfO₂, less this stack's.", "check_against_measurements": "This method missed its check: for six elements, differences between mean shifts were 0.32 V off, where 0.25 was allowed and predicting no change gives 0.44. That supports a large change's direction, and not its size. The other quantities are unchecked.", "limits": "There is no silicon channel, gate metal or fixed charge, and the layer was put at the interface by hand. The potentials have no explicit long-range electrostatics. PET-MAD's energies favour large dipoles more than r²SCAN's do, so it probably exaggerates differences between layers. The slab's free faces can set its gap. The melt's height is fixed by an assumed volume for each oxide, which the added thickness mostly repeats.", "note": "This is one small glass. Its step scatters from glass to glass by 0.6 to 1.2 V, depending on the layer, so only the mean of many is a prediction. A state's shares are as the DFT code divides it among the atoms, and another division would give other shares.", "zero_of_the_shifts": "The blank only adds HfO₂ to HfO₂, which should shift nothing, yet its vacuum step lies 0.26 ± 0.05 V from that of the stack with no layer, for an unknown cause. So the zero of these shifts is unsure by about that much, and those from the blank were mostly more negative than the measured ones. This layer's mean shift is negative from the blank and positive from the stack with no layer, so the calculation doesn't show which way it moves a threshold.", "threshold_shift_of_all_cells_V": {"mean": -0.23, "standard_error": 0.079, "cells": 127, "mean_from_the_stack_with_no_layer": 0.039}, "r2SCAN": {"vacuum_step_hafnia_less_silica_eV": -1.212, "slab_gap_eV": 4.36, "highest_filled_state_shares": {"O": 0.95, "Si": 0.0, "Hf": 0.05, "Mg": 0.0, "B": 0.0}, "lowest_empty_state_shares": {"O": 0.39, "Si": 0.0, "Hf": 0.61, "Mg": 0.0, "B": 0.0}, "threshold_shift_V": -0.414, "largest_force_left_eV_per_angstrom": 0.147, "dopants": {"B": {"effective_coordination_number": 2.96, "oxygen_bond_angstrom": 1.37, "share_of_its_oxygens_on_Si": 0.25, "share_of_its_oxygens_on_Hf": 0.58}, "Mg": {"effective_coordination_number": 4.08, "oxygen_bond_angstrom": 2.017, "share_of_its_oxygens_on_Si": 0.44, "share_of_its_oxygens_on_Hf": 0.5}}, "Si_O_Si_bridges": 44, "oxygens_on_one_Si": 8, "O_O_bonds": 0}, "structure_from_the_learned_potentials": {"cell_angstrom": [10.5, 10.5, 28.0], "elements": "O Si O O O O O O O O O O O Si Si Si O O Si Si O O O O Si Si O Si Si O Si O Si O O O O Si O Si Si O O O Si O O O O O Si O O O O O O O Si O Si O Si O O Si Si Si Si O O O O Hf O O O Hf O O O Hf O O Hf O O Hf Hf O O Hf O O O O Hf O O O O Hf Hf O Hf O Hf Hf O Hf O O O Hf O O Hf O O Hf O O O Hf Hf O Hf O O O O Hf Hf O O Hf O O O O O Hf O O Mg O O O O O O Mg B O B Mg O O O B Mg B", "tags": "100110001110111100110010000011100110110001111101011010011110000111001100121121222111221122211111122121222221211212221121221121112212211221112221111111111111111111", "positions_angstrom": [[7.669, 8.869, 12.09], [8.002, 7.991, 5.974], [7.133, 3.147, 7.345], [7.877, 6.582, 9.426], [0.851, 5.76, 10.442], [8.863, 3.274, 5.437], [6.727, 7.056, 5.587], [1.797, 2.548, 8.424], [9.944, 7.525, 12.081], [4.285, 5.287, 12.518], [3.013, 7.031, 10.662], [3.029, 1.208, 6.51], [9.846, 10.253, 12.002], [6.408, 9.844, 11.82], [9.585, 3.477, 11.748], [4.768, 5.672, 13.99], [7.755, 9.486, 5.312], [6.931, 1.698, 5.088], [4.663, 4.524, 11.161], [2.86, 8.429, 11.441], [6.109, 5.636, 7.72], [7.339, 0.576, 7.448], [10.187, 3.204, 10.277], [2.779, 5.827, 8.326], [5.842, 5.8, 6.133], [6.678, 1.872, 8.215], [9.803, 2.257, 7.893], [6.895, 0.259, 5.89], [4.884, 9.149, 9.417], [1.292, 5.829, 13.063], [0.228, 6.11, 11.948], [10.271, 7.116, 8.105], [10.006, 3.238, 6.574], [1.437, 9.138, 11.232], [1.745, 0.949, 12.56], [5.298, 10.439, 5.892], [5.788, 5.326, 10.318], [6.758, 2.306, 11.286], [10.113, 4.796, 7.02], [2.876, 5.554, 6.726], [8.895, 7.682, 8.764], [7.109, 2.09, 9.733], [5.346, 3.077, 11.485], [6.165, 9.82, 10.184], [9.197, 8.835, 11.524], [7.994, 3.112, 11.965], [8.03, 8.326, 7.559], [3.246, 4.419, 10.387], [1.516, 6.285, 6.141], [5.294, 9.528, 12.982], [0.857, 0.138, 11.483], [4.183, 9.732, 8.058], [6.683, 0.917, 12.077], [0.881, 2.665, 5.925], [4.234, 6.1, 6.002], [9.224, 8.77, 9.898], [3.683, 5.11, 15.098], [3.826, 9.394, 10.597], [2.403, 5.744, 9.914], [3.01, 3.944, 6.532], [10.464, 6.344, 6.681], [6.355, 4.455, 5.318], [4.367, 0.51, 7.096], [9.414, 5.077, 12.118], [0.66, 0.856, 10.017], [6.291, 6.322, 9.157], [2.219, 2.569, 6.844], [7.271, 3.165, 5.732], [0.364, 2.199, 9.167], [5.356, 7.639, 9.13], [9.401, 7.14, 5.675], [5.075, 1.674, 7.998], [5.608, 7.624, 17.093], [9.224, 10.119, 22.484], [9.168, 4.62, 17.235], [7.524, 7.3, 19.274], [5.724, 8.656, 21.09], [7.454, 3.53, 17.601], [2.224, 0.879, 20.904], [2.225, 3.404, 21.092], [7.475, 0.913, 22.86], [9.178, 5.959, 18.801], [0.464, 1.092, 15.291], [6.196, 5.085, 17.04], [7.474, 7.537, 21.38], [3.973, 6.164, 22.852], [10.445, 2.899, 12.951], [3.833, 3.401, 16.499], [2.225, 10.121, 22.485], [3.976, 8.971, 22.912], [9.222, 0.873, 20.901], [5.717, 0.953, 18.761], [7.373, 2.179, 19.243], [6.313, 1.307, 14.715], [0.445, 7.273, 19.223], [7.486, 4.807, 19.154], [1.45, 2.27, 14.124], [3.975, 0.913, 22.855], [2.225, 8.654, 21.093], [0.339, 7.024, 15.716], [5.725, 6.13, 20.899], [2.318, 6.068, 18.818], [3.974, 2.288, 21.385], [9.224, 3.399, 21.096], [5.725, 4.873, 22.481], [7.471, 3.723, 22.91], [3.973, 7.54, 21.382], [0.334, 3.312, 17.405], [7.473, 8.971, 22.907], [3.968, 8.66, 16.889], [5.546, 2.429, 17.233], [0.476, 3.72, 22.91], [3.459, 4.756, 17.926], [5.725, 10.122, 22.484], [9.226, 8.65, 21.092], [0.472, 6.161, 22.86], [9.136, 0.59, 18.696], [2.335, 7.533, 17.332], [9.228, 6.123, 20.899], [2.21, 0.855, 18.74], [2.219, 6.128, 20.902], [3.975, 3.723, 22.91], [0.662, 4.83, 18.677], [0.463, 8.47, 17.554], [0.474, 7.534, 21.386], [3.422, 2.199, 14.753], [5.914, 6.274, 18.715], [0.45, 9.978, 18.981], [0.475, 8.97, 22.912], [7.474, 6.164, 22.852], [2.287, 2.309, 17.316], [2.224, 4.872, 22.483], [7.473, 2.286, 21.386], [4.092, 10.185, 18.118], [3.916, 1.888, 19.359], [0.475, 2.285, 21.384], [5.724, 3.405, 21.09], [7.342, 10.282, 18.456], [4.06, 7.144, 19.28], [0.53, 2.051, 19.176], [5.727, 0.879, 20.903], [9.225, 4.871, 22.484], [0.472, 0.911, 22.856], [9.146, 2.118, 17.395], [6.604, 6.563, 15.689], [8.523, 6.405, 15.112], [6.262, 5.163, 14.228], [9.162, 7.35, 17.228], [1.153, 3.856, 15.562], [5.019, 7.301, 14.23], [4.099, 9.36, 15.012], [4.574, 0.637, 14.212], [7.101, 2.247, 14.913], [9.841, 10.042, 16.703], [4.396, 8.551, 13.777], [1.623, 5.697, 14.905], [3.228, 8.306, 12.997], [1.687, 10.082, 16.734], [7.853, 3.226, 15.203], [0.497, 0.106, 16.192], [8.143, 4.867, 13.905], [9.499, 6.863, 15.924]]}, "structure_after_r2SCAN": {"cell_angstrom": [10.5, 10.5, 28.0], "elements": "O Si O O O O O O O O O O O Si Si Si O O Si Si O O O O Si Si O Si Si O Si O Si O O O O Si O Si Si O O O Si O O O O O Si O O O O O O O Si O Si O Si O O Si Si Si Si O O O O Hf O O O Hf O O O Hf O O Hf O O Hf Hf O O Hf O O O O Hf O O O O Hf Hf O Hf O Hf Hf O Hf O O O Hf O O Hf O O Hf O O O Hf Hf O Hf O O O O Hf Hf O O Hf O O O O O Hf O O Mg O O O O O O Mg B O B Mg O O O B Mg B", "tags": "100110001110111100110010000011100110110001111101011010011110000111001100121121222111221122211111122121222221211212221121221121112212211221112221111111111111111111", "positions_angstrom": [[7.71, 8.879, 12.037], [8.002, 7.991, 5.974], [7.133, 3.147, 7.345], [7.889, 6.583, 9.434], [0.846, 5.74, 10.328], [8.863, 3.274, 5.437], [6.727, 7.056, 5.587], [1.797, 2.548, 8.424], [9.946, 7.478, 12.003], [4.266, 5.218, 12.452], [3.051, 6.967, 10.663], [3.029, 1.208, 6.51], [9.919, 10.219, 11.98], [6.455, 9.854, 11.765], [9.673, 3.419, 11.705], [4.917, 5.636, 13.84], [7.755, 9.486, 5.312], [6.931, 1.698, 5.088], [4.673, 4.481, 11.094], [2.906, 8.365, 11.442], [6.109, 5.636, 7.72], [7.339, 0.576, 7.448], [10.25, 3.151, 10.241], [2.779, 5.827, 8.326], [5.842, 5.8, 6.133], [6.678, 1.872, 8.215], [9.803, 2.257, 7.893], [6.895, 0.259, 5.89], [4.906, 9.152, 9.404], [1.4, 5.812, 12.875], [0.257, 6.084, 11.845], [10.271, 7.116, 8.105], [10.006, 3.238, 6.574], [1.48, 9.068, 11.212], [1.842, 0.925, 12.432], [5.298, 10.439, 5.892], [5.79, 5.318, 10.287], [6.807, 2.304, 11.263], [10.113, 4.796, 7.02], [2.876, 5.554, 6.726], [8.895, 7.682, 8.764], [7.159, 2.08, 9.715], [5.386, 3.056, 11.426], [6.182, 9.865, 10.139], [9.237, 8.823, 11.49], [8.07, 3.081, 11.935], [8.03, 8.326, 7.559], [3.249, 4.358, 10.335], [1.516, 6.285, 6.141], [5.336, 9.509, 12.893], [0.918, 0.08, 11.415], [4.183, 9.732, 8.058], [6.713, 0.926, 12.069], [0.881, 2.665, 5.925], [4.234, 6.1, 6.002], [9.245, 8.794, 9.864], [3.878, 5.135, 15.014], [3.857, 9.341, 10.592], [2.415, 5.707, 9.896], [3.01, 3.944, 6.532], [10.464, 6.344, 6.681], [6.355, 4.455, 5.318], [4.367, 0.51, 7.096], [9.49, 5.018, 12.038], [0.677, 0.774, 9.942], [6.306, 6.326, 9.149], [2.219, 2.569, 6.844], [7.271, 3.165, 5.732], [0.381, 2.142, 9.135], [5.393, 7.652, 9.118], [9.401, 7.14, 5.675], [5.075, 1.674, 7.998], [5.86, 7.449, 16.829], [9.422, 10.032, 22.134], [9.367, 4.524, 16.915], [7.684, 7.147, 18.928], [5.922, 8.569, 20.741], [7.677, 3.388, 17.289], [2.422, 0.792, 20.554], [2.423, 3.317, 20.742], [7.672, 0.826, 22.51], [9.326, 5.893, 18.458], [0.768, 1.274, 15.271], [6.357, 4.891, 16.685], [7.671, 7.45, 21.03], [4.17, 6.076, 22.502], [10.547, 2.852, 12.896], [4.189, 3.421, 16.319], [2.422, 10.034, 22.135], [4.173, 8.884, 22.562], [9.42, 0.786, 20.551], [5.948, 0.812, 18.448], [7.589, 2.057, 18.925], [6.704, 0.83, 14.752], [0.626, 7.173, 18.879], [7.667, 4.682, 18.819], [1.72, 2.318, 13.934], [4.172, 0.826, 22.506], [2.422, 8.567, 20.743], [0.479, 7.108, 15.34], [5.923, 6.043, 20.549], [2.523, 5.95, 18.499], [4.172, 2.201, 21.035], [9.422, 3.312, 20.746], [5.922, 4.786, 22.131], [7.669, 3.636, 22.561], [4.17, 7.453, 21.032], [0.528, 3.199, 17.007], [7.671, 8.884, 22.557], [4.202, 8.453, 16.83], [5.796, 2.276, 16.925], [0.673, 3.633, 22.561], [3.955, 4.747, 17.871], [5.923, 10.035, 22.134], [9.424, 8.563, 20.743], [0.669, 6.074, 22.511], [9.34, 0.491, 18.38], [2.489, 7.354, 16.959], [9.425, 6.036, 20.55], [2.456, 0.835, 18.402], [2.416, 6.041, 20.552], [4.172, 3.636, 22.56], [0.953, 4.729, 18.243], [0.658, 8.386, 17.218], [0.671, 7.447, 21.036], [3.719, 2.198, 14.562], [6.045, 6.066, 18.381], [0.598, 9.866, 18.669], [0.672, 8.883, 22.562], [7.671, 6.077, 22.502], [2.582, 2.399, 17.073], [2.422, 4.785, 22.134], [7.671, 2.199, 21.036], [4.303, 10.077, 17.916], [4.148, 1.828, 19.019], [0.672, 2.198, 21.035], [5.922, 3.318, 20.74], [7.56, 10.15, 18.146], [4.236, 7.21, 18.894], [0.726, 1.955, 18.804], [5.924, 0.792, 20.553], [9.422, 4.784, 22.134], [0.67, 0.824, 22.506], [9.321, 2.011, 17.064], [6.826, 6.498, 15.403], [8.707, 6.299, 14.805], [6.398, 5.071, 13.98], [9.336, 7.283, 16.902], [1.35, 3.906, 15.253], [5.228, 7.25, 14.009], [4.296, 9.234, 14.973], [4.832, 0.538, 14.239], [7.37, 1.88, 14.798], [10.087, 9.984, 16.326], [4.523, 8.5, 13.701], [1.823, 5.776, 14.699], [3.297, 8.245, 12.995], [1.926, 10.078, 16.509], [7.953, 3.0, 14.941], [0.749, 0.11, 15.965], [8.253, 4.677, 13.733], [9.666, 6.842, 15.579]]}, "run_times": ["melt and quench of 2 cells with the learned potential PET-MAD, 64 runs (162 atoms): 2,674 to 4,575 s each on 4 vCPUs (AMD EPYC, Intel Xeon).", "r²SCAN relaxation, 128 runs (162 atoms): 99 to 1,332 s each on 16 vCPUs (AMD EPYC, Intel Xeon).", "HSE06 single point, 4 runs (162 atoms): 365 to 832 s each on 16 vCPUs (AMD EPYC, Intel Xeon)."]}